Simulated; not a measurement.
{"formula": "Ce11Ni4In9", "space_group": "Cmmm", "property": "a calculation that gave no result", "of": {"calculation": "relaxation and ground state"}, "method": {"name": "r²SCAN", "program": "dft"}, "structure": {"cell": {"a": 14.516, "b": 21.62, "c": 3.696}, "sites": [["Ce", "2a", 0, 0, 0], ["Ce", "4g", 0.3131, 0, 0], ["Ce", "4i", 0, 0.1564, 0], ["Ce", "4i", 0, 0.3755, 0], ["Ce", "8p", 0.2432, 0.1726, 0], ["Ni", "8q", 0.1486, 0.4005, 0.5], ["In", "2c", 0.5, 0, 0.5], ["In", "8q", 0.1029, 0.2653, 0.5], ["In", "8q", 0.1515, 0.07, 0.5]], "relaxed_in": null, "starting_structure": "a calculated one from the Materials Project"}, "notes_on_the_results": {"notes": ["The electrons settled in another state when the bands were calculated."]}, "run_times": {"relaxation_and_ground_state": ["The learned potential PET-OMat, first guess at the structure, which DFT may not use (24 atoms): 13 s on 4 vCPUs (AMD EPYC).", "r²SCAN single point, with its SCF unconverged, 11 runs (24 atoms, spin-polarised): from 11 min (24 k-points) to 83 min (99 k-points, light settings) on 4 vCPUs, summing to 6.0 h.", "r²SCAN single point, with its SCF unconverged, 19 runs (spin-polarised): from 8.4 min (48 atoms, 48 k-points, light settings) to 30 min (24 atoms, 168 k-points) on 16 vCPUs, summing to 5.0 h.", "r²SCAN single point, 18 runs: from 6.2 min (24 atoms, 99 k-points, light settings) to 82 min (24 atoms, 99 k-points, spin-polarised, light settings) on 16 vCPUs, summing to 9.4 h.", "r²SCAN single point, 22 runs (spin-polarised, light settings): from 11 min (24 atoms, 99 k-points) to 73 min (48 atoms, 54 k-points) on 32 vCPUs, summing to 14 h.", "r²SCAN single point, 14 runs (spin-polarised): from 4.2 min (24 atoms, 99 k-points, light settings) to 17 min (48 atoms, 56 k-points, light settings) on one H100 GPU, summing to 2.5 h.", "r²SCAN relaxation, with its SCF unconverged, 3 runs (24 atoms, spin-polarised): from 43 s (64 k-points) to 70 s (168 k-points) on one H100 GPU, summing to 3.0 min.", "r²SCAN relaxation (24 atoms, 64 k-points, spin-polarised, 7 steps): 90 min on 16 vCPUs (AMD EPYC).", "r²SCAN relaxation (24 atoms, 168 k-points, spin-polarised, 6 steps): 2.4 h on 32 vCPUs (Intel Xeon).", "r²SCAN relaxation, unfinished (24 atoms, 64 k-points, spin-polarised): 5.0 h on 16 vCPUs (Intel Xeon).", "r²SCAN single point with band energies, with its SCF unconverged, 4 runs (24 atoms, 168 k-points, bands at 94 k-points, spin-polarised): 18 to 35 min each on 16 vCPUs (AMD EPYC), summing to 1.9 h.", "r²SCAN single point with band energies (24 atoms, 168 k-points, bands at 94 k-points, spin-polarised): 4.7 min on one H100 GPU.", "r²SCAN single point with band energies, 3 runs (24 atoms, 168 k-points, bands at 94 k-points, spin-polarised): 19 to 47 min each on 32 vCPUs (AMD EPYC), summing to 1.8 h.", "Together these used 954 vCPU-hours and 2.6 h of an H100."]}}